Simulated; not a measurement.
{"subject": "Segregation of P in place of Ni to the (111) twin boundary of NiSi (MnP type)", "series": ["Guests in place of Ni at the (111) twin boundary of NiSi (MnP type), in which the guest changes", "P in place of Ni at the grain boundaries of NiSi (MnP type), in which the boundary changes"], "method": "Plane-wave PAW r²SCAN, at a cutoff of 480 eV, with no spin–orbit coupling, zero-point energy or entropy. The periodic cell has 240 sites and one guest for every 1.14 nm² of the boundary, 10.1 Å from its images. Its size is fixed, and its second boundary, whose atoms are held, is 12.7 Å away. The learned potential PET-MAD proposed forms at the boundary from 43 starts. r²SCAN relaxed 6 of those forms, mostly the likeliest to be lowest. The perfect crystal, in a cell of 96 sites, was searched likewise. Throughout, the perfect crystal included, the guest replaces one Ni atom. It may prefer another sort of site, which isn't compared here. A guest beside a vacancy wasn't tried, and a large one may lie lower there. Relaxations ran to 0.015 eV/Å, looser than the program's default, on 4 k-points with a Gaussian smearing of 0.25 eV. Each energy is a single point on 21 k-points, at a smearing of 0.15 eV, with a search for lower electronic states, extrapolated to no smearing. In those the program solves a few k-points and interpolates to the rest, which isn't its default, and the search's trials take a coarser mesh. The other cells' meshes are about as dense. The other methods are such single points on r²SCAN's lowest structures, scaled to their own volume of NiSi: PBEsol (360 eV, lengths × 0.9978) and RPBE (360 eV, lengths × 1.0162). Neighbours are an element's atoms up to 1.25 times as far as its nearest. A Bader charge is left out where the program warned that the basins are ill-defined. A segregation energy is a form's energy less that of the guest's lowest form in the perfect crystal, so a negative one means that the boundary binds it. Whether the guest would dissolve or precipitate isn't tested.", "known_errors": "In our tests on 6 cases in conducting compounds, twice the area moved the lowest segregation energy by 0.03 eV on average (3% of the mean size, and at most 0.05 eV), and the change in the work of separation by 0.02 eV on average (2% of the mean size, and at most 0.03 eV). Harder searches on other potentials found a form over 0.05 eV lower, in the bulk or at the boundary, in 1 of 20 random cases, and on the faces in 1 of 20. The wider cells were of NiAl, RuAl and TiN, the searches were in those, ZrN and TaN, and neither had a silicide or an antisite.", "lab_check": "Too few measurements could be compared to pass or fail our segregation energies in conducting compounds. Against the only one, a loosely measured free energy in NiAl, r²SCAN bound the guest too strongly, by 438% of the measured size.", "clean_boundary": {"method": "r²SCAN", "crystal": "MnP type", "disorientation_deg": 83.43, "energy_J_m2": 0.748, "excess_volume_A": 0.21, "work_of_separation_J_m2": 3.09, "roomiest_hole_radius_A": 2.15, "roomiest_hole_radius_in_the_bulk_A": 1.93, "repeat_in_coincidence_cells": 1, "found_by": "A search of 1,863 trials on interatomic potentials, ranked by the learned PET-MAD, varied the grains' slide, the boundary's number of atoms and its repeat, at the crystal's composition. r²SCAN relaxed the lowest candidates, and this is the lowest of those that ended soundly, or the simplest that ties with it."}, "in_the_perfect_crystal": [{"form": "in place of Ni", "r²SCAN": {"site_without_the_guest": {"neighbours": "6 Si at a mean 2.34 Å and 4 Ni at a mean 2.67 Å", "Voronoi_volume_A3": 11.5}, "guest_off_that_site_A": 0.41, "guest_to_neighbours_A": {"Si": [2.26, 2.26, 2.39, 2.42, 2.64, 2.64], "Ni": [2.44, 2.49]}, "guest_Voronoi_volume_A3": 12.6, "largest_move_of_the_host_A": 0.38, "guest_Bader_charge_e": -1.4}}], "at_the_boundary": [{"form": "in place of Ni, on the plane (the roomiest site)", "such_places_per_nm2": 2.63, "r²SCAN": {"site_without_the_guest": {"neighbours": "6 Si at a mean 2.43 Å and 5 Ni at a mean 2.81 Å", "Voronoi_volume_A3": 12.9}, "guest_off_that_site_A": 0.64, "guest_to_neighbours_A": {"Ni": [2.24, 2.24], "Si": [2.36, 2.36, 2.44, 2.44]}, "guest_Voronoi_volume_A3": 13.9, "largest_move_of_the_host_A": 0.25, "guest_Bader_charge_e": -0.97, "segregation_energy_eV": -1.47}}, {"form": "in place of Ni, 0.6 Å from the plane", "such_places_per_nm2": 5.25, "r²SCAN": {"site_without_the_guest": {"neighbours": "5 Si at a mean 2.33 Å and 5 Ni at a mean 2.75 Å", "Voronoi_volume_A3": 12.7}, "guest_off_that_site_A": 0.92, "guest_to_neighbours_A": {"Ni": [2.2, 2.27, 2.42], "Si": [2.46, 2.5, 2.6, 2.61, 3.03, 3.03]}, "guest_Voronoi_volume_A3": 13.5, "largest_move_of_the_host_A": 0.21, "guest_Bader_charge_e": -0.58, "segregation_energy_eV": -1.25}}, {"form": "in place of Ni, 1.3 Å from the plane", "such_places_per_nm2": 5.25, "r²SCAN": {"site_without_the_guest": {"neighbours": "5 Si at a mean 2.29 Å and 5 Ni at a mean 2.76 Å", "Voronoi_volume_A3": 11.9}, "guest_off_that_site_A": 0.31, "guest_to_neighbours_A": {"Si": [2.3, 2.35, 2.37, 2.45, 2.69], "Ni": [2.49, 2.49, 2.5, 3.05]}, "guest_Voronoi_volume_A3": 12.9, "largest_move_of_the_host_A": 0.29, "segregation_energy_eV": -0.73}}, {"form": "in place of Ni, on the plane", "such_places_per_nm2": 2.63, "r²SCAN": {"site_without_the_guest": {"neighbours": "6 Si at a mean 2.31 Å and 5 Ni at a mean 2.93 Å", "Voronoi_volume_A3": 11.6}, "guest_off_that_site_A": 0.38, "guest_to_neighbours_A": {"Si": [2.37, 2.37, 2.49, 2.5, 2.51, 2.51], "Ni": [2.38, 2.38]}, "guest_Voronoi_volume_A3": 12.7, "largest_move_of_the_host_A": 0.3, "guest_Bader_charge_e": -1.16, "segregation_energy_eV": -0.71}}, {"form": "in place of Ni, 2.5 Å from the plane", "such_places_per_nm2": 5.25, "r²SCAN": {"site_without_the_guest": {"neighbours": "6 Si at a mean 2.33 Å and 4 Ni at a mean 2.73 Å", "Voronoi_volume_A3": 11.6}, "guest_off_that_site_A": 0.39, "guest_to_neighbours_A": {"Si": [2.28, 2.29, 2.36, 2.37, 2.57, 2.65], "Ni": [2.42, 2.49]}, "guest_Voronoi_volume_A3": 12.5, "largest_move_of_the_host_A": 0.36, "guest_Bader_charge_e": -1.42, "segregation_energy_eV": -0.55}}, {"form": "in place of Ni, 2.8 Å from the plane (the tightest site)", "such_places_per_nm2": 5.25, "r²SCAN": {"site_without_the_guest": {"neighbours": "6 Si at a mean 2.33 Å and 4 Ni at a mean 2.67 Å", "Voronoi_volume_A3": 11.3}, "guest_off_that_site_A": 0.43, "guest_to_neighbours_A": {"Si": [2.28, 2.28, 2.42, 2.44, 2.51, 2.7], "Ni": [2.37, 2.48]}, "guest_Voronoi_volume_A3": 12.6, "largest_move_of_the_host_A": 0.43, "guest_Bader_charge_e": -1.35, "segregation_energy_eV": -0.25}}], "lowest_form": {"segregation_energy_eV": {"r²SCAN": -1.47, "PBEsol": -1.35, "RPBE": -1.24}, "agreement": "The methods agree on the sign. In r²SCAN, PBEsol and RPBE the boundary binds the guest. They span 0.23 eV, or 16% of the largest."}, "cohesion": {"method": "The cell is parted at the weakest cut that was found for the clean boundary (others may be as weak) by 13 Å of vacuum, with a dipole correction, and relaxed. The change in the work of separation is the guest's energy on the faces less that in its lowest form at the boundary (Rice and Wang's measure), so a positive one strengthens it and a negative one embrittles it. This is ideal brittle parting, with no plasticity, and it matters only as far as the guest gathers there. r²SCAN relaxed 3 of the potential's forms on the faces.", "lab_check": "Too few measurements could be compared to pass or fail our changes to cohesion in conducting compounds. r²SCAN had the right sign for 0 of 2 guests that mechanical tests find to strengthen NiAl's boundaries, or for 2 of 2 with the guest left where the cut finds it. No other compound was checked.", "with_the_guest_in_its_lowest_form_on_or_just_under_either_face": {"form": "in place of Ni, 0.2 Å beyond the outermost plane of a face that ends in Ni", "r²SCAN": {"site_without_the_guest": {"neighbours": "3 Si at a mean 2.19 Å and 3 Ni at a mean 2.78 Å"}, "guest_to_neighbours_A": {"Si": [2.31, 2.35, 2.38], "Ni": [2.57, 2.59]}, "largest_move_of_the_host_A": 0.19, "guest_Bader_charge_e": -1.06, "change_in_work_function_eV": 0.15, "segregation_energy_eV": -4.02}, "change_in_work_of_separation_eV_per_guest": {"r²SCAN": -2.55, "PBEsol": -2.45, "RPBE": -2.24}, "at_this_coverage": {"r²SCAN": {"J_m2": -0.36, "percent_of_the_clean_work": -11.6}}, "agreement": "The methods agree on the sign. In r²SCAN, PBEsol and RPBE it lowers the work of separation of the boundary. They span 0.31 eV, or 12% of the largest."}, "with_the_guest_left_where_that_cut_finds_it": {"form": "in place of Ni, in the outermost plane of a face that ends in Ni", "r²SCAN": {"site_without_the_guest": {"neighbours": "3 Si at a mean 2.22 Å and 4 Ni at a mean 2.64 Å"}, "guest_off_that_site_A": 0.37, "guest_to_neighbours_A": {"Ni": [2.27, 2.51], "Si": [2.31, 2.35, 2.52]}, "largest_move_of_the_host_A": 0.18, "guest_Bader_charge_e": -0.9, "change_in_work_function_eV": 0.06, "segregation_energy_eV": -3.82}, "change_in_work_of_separation_eV_per_guest": {"r²SCAN": -2.35, "PBEsol": -2.31, "RPBE": -2.05}, "at_this_coverage": {"r²SCAN": {"J_m2": -0.33, "percent_of_the_clean_work": -10.7}}, "agreement": "The methods agree on the sign. In r²SCAN, PBEsol and RPBE it lowers the work of this parting, which isn't the easiest. They span 0.30 eV, or 13% of the largest."}}, "structure": {"about": "The lowest form at the boundary, relaxed in r²SCAN, in Å, from the guest outwards. The boundary is normal to z.", "cell": [[10.385, 6.233, 0.0], [-7.94, 6.233, 0.0], [0.0, 0.0, 25.423]], "atoms": "P 0.00 0.00 0.00; Ni -1.60 -0.84 -1.32; Ni -1.61 -0.84 1.32; Si 0.66 -1.74 -1.45; Si 0.66 -1.74 1.45; Si -0.87 1.44 1.77; Si -0.87 1.44 -1.77; Ni -0.47 2.95 0.00; Si 2.83 0.73 1.15; Si 2.83 0.73 -1.15; Ni 1.37 1.70 2.59; Ni 1.37 1.70 -2.59; Si -3.32 0.70 -1.13; Si -3.32 0.70 1.13; Ni 1.40 -3.35 0.00; Ni 2.30 -0.82 -2.74; Ni 2.30 -0.82 2.74; Ni -0.83 -3.40 -1.63; Ni -0.83 -3.40 1.63; Si -1.52 -0.49 3.55; Si -1.52 -0.49 -3.55; Si 1.25 3.62 1.34; Si 1.25 3.63 -1.34; Ni -2.63 2.89 1.54; Ni -2.63 2.89 -1.54; Si -3.04 -2.58 -1.34; Si -3.04 -2.58 1.34; Si 3.10 -2.56 -1.32; Si 3.10 -2.56 1.32; Ni 0.19 -2.03 3.74; Ni 0.19 -2.03 -3.74; Si 0.92 0.14 -4.27; Si 0.92 0.14 4.27; Ni -0.80 1.68 4.07; Ni -0.80 1.68 -4.07; Ni -3.78 -0.83 -2.76; Ni -3.78 -0.83 2.76; Ni 3.48 2.90 1.59; Ni 3.48 2.90 -1.59; Ni 4.55 -0.85 1.31; Ni 4.55 -0.85 -1.31; Si -1.19 4.71 -1.32; Si -1.19 4.71 1.32; Si 0.62 3.43 -3.94; Si 0.62 3.43 3.94; Si 0.93 -4.92 -1.66; Si 0.93 -4.92 1.66; Si 2.45 -2.80 -3.89; Si 2.45 -2.80 3.89; Si -3.04 2.45 3.82; Si -3.04 2.45 -3.82; Si 3.09 2.47 3.87; Si 3.09 2.47 -3.87; Si -1.23 -3.80 -3.86; Si -1.23 -3.80 3.86; Ni -5.62 0.38 0.00; Si 5.22 1.35 -1.67; Si 5.22 1.35 1.67; Ni -4.78 1.69 -2.49; Ni -4.78 1.69 2.50; Ni -4.73 -3.31 0.00; Si 4.58 -0.49 3.51; Si 4.58 -0.49 -3.51; Ni -2.94 0.45 5.01; Ni -2.94 0.45 -5.01; Si -5.47 -1.54 -1.31; Si -5.47 -1.54 1.31; Ni -1.64 4.22 3.68; Ni -1.64 4.23 -3.68; Si -1.49 -5.57 -1.13; Si -1.49 -5.57 1.13; Ni 3.18 0.45 5.00; Ni 3.18 0.45 -5.00; Ni -2.95 -4.56 -2.51; Ni -2.96 -4.56 2.51; Ni -1.96 -2.05 -5.28; Ni -1.96 -2.05 5.28; Si -3.67 -2.80 -3.91; Si -3.67 -2.80 3.91; Ni 0.48 5.38 2.77; Ni 0.48 5.38 -2.77; Ni 1.02 -4.55 -4.01; Ni 1.02 -4.55 4.01; Si 0.31 -1.73 -6.01; Si 0.31 -1.73 6.01; Si -1.22 1.20 6.35; Si -1.22 1.20 -6.35; Ni 6.60 0.39 0.00; Ni 1.04 0.44 -6.56; Ni 1.04 0.44 6.56; Si -5.19 0.16 4.25; Si -5.19 0.16 -4.25; Ni 5.31 1.68 4.02; Ni 5.31 1.68 -4.02; Ni 0.18 2.97 6.21; Ni 0.18 2.97 -6.21; Ni 4.16 -2.05 -5.25; Ni 4.16 -2.05 5.25; Ni 2.33 4.21 5.29; Ni 2.33 4.21 -5.29; Si 2.44 2.20 6.41; Si 2.44 2.20 -6.41; Ni -5.90 -1.99 3.69; Ni -5.90 -1.99 -3.69; Ni 2.01 -3.26 -6.17; Ni 2.01 -3.26 6.17; Si 2.75 -1.09 6.76; Si 2.75 -1.09 -6.76; Ni -1.10 -0.79 -7.50; Ni -1.10 -0.79 7.50; Si -1.53 4.49 5.97; Si -1.52 4.49 -5.97; Si -3.36 -1.09 -6.77; Si -3.36 -1.09 6.77; Si -3.67 2.20 -6.41; Si -3.67 2.20 6.41; Ni -1.10 -5.79 -5.02; Ni -1.10 -5.79 5.02; Si -1.84 -4.04 6.42; Si -1.84 -4.04 -6.42; Ni -7.70 -0.88 -1.31; Ni -7.70 -0.88 1.31; Si 4.89 1.20 6.33; Si 4.89 1.20 -6.33; Ni -4.09 -3.27 -6.19; Si 0.62 -5.03 6.33; Ni -4.09 -3.27 6.19; Si 0.62 -5.03 -6.33; Si 7.03 0.15 -4.26; Si 7.03 0.15 4.26; Ni -5.07 0.44 6.54; Ni -5.07 0.44 -6.54; Ni -0.12 -3.29 -7.74; Ni -0.12 -3.29 7.74; Si -7.63 -0.49 3.52; Si -7.63 -0.49 -3.52; Si -5.79 -1.73 5.98; Si -5.80 -1.73 -5.98; Ni -1.95 2.95 -7.73; Ni -1.95 2.95 7.73; Si 0.91 5.14 6.78; Si 0.91 5.14 -6.78; Si 0.62 -0.03 8.84; Si 0.62 -0.03 -8.84; Ni 5.01 -0.79 7.48; Ni 5.01 -0.79 -7.48; Si 0.30 3.24 8.48; Si 0.31 3.24 -8.48; Ni 2.03 1.71 8.72; Ni 2.03 1.71 -8.72; Si -1.85 0.95 -8.91; Si -1.85 0.95 8.91; Si 2.13 -2.99 8.47; Si 2.14 -2.99 -8.47; Ni 4.16 2.95 7.73; Ni 4.16 2.95 -7.73; Ni 2.86 -0.83 -9.04; Ni 2.86 -0.83 9.04; Si -1.53 -2.36 -9.22; Si -1.54 -2.36 9.22; Ni -3.24 -0.83 -9.05; Ni -3.24 -0.83 9.05; Ni 7.15 0.43 6.55; Ni 7.15 0.43 -6.55; Ni -4.08 1.71 8.71; Ni -4.08 1.71 -8.72; Si -3.97 -2.99 -8.48; Si -3.97 -2.99 8.48; Si 4.26 0.95 -8.91; Si 4.26 0.95 8.91; Ni -2.25 -4.52 8.72; Ni -2.25 -4.52 -8.72; Ni 0.74 -2.00 9.96; Ni 0.74 -2.00 -9.96; Si -0.02 -5.29 -8.91; Si -0.02 -5.29 8.91; Si 2.75 3.88 9.21; Si 2.75 3.88 -9.21; Ni -0.12 1.72 10.23; Ni -0.12 1.72 -10.24; Si -5.49 -0.03 8.83; Si -5.49 -0.03 -8.83; Ni -7.21 -0.79 7.48; Ni -7.21 -0.79 -7.48; Si 4.57 -2.35 -9.21; Si 4.57 -2.35 9.21; Ni 1.03 5.40 -9.06; Ni 1.03 5.40 9.06; Ni -1.09 4.23 -9.96; Ni -1.09 4.23 9.96; Si 6.72 -0.03 8.83; Si 6.72 -0.03 -8.83; Si -0.05 -0.26 -11.38; Si -0.05 -0.26 11.38; Ni -2.27 0.51 -11.16; Ni -2.27 0.51 11.16; Si 2.10 2.05 11.06; Si 2.10 2.05 -11.06; Ni -5.37 -2.00 -9.96; Ni -5.37 -2.00 9.96; Ni -1.49 -1.98 -11.41; Ni -1.49 -1.98 11.41; Si 2.40 -1.28 -11.41; Si 2.40 -1.28 11.41; Ni 3.84 0.51 -11.16; Ni 3.84 0.51 11.16; Si -4.01 2.05 11.06; Si -4.01 2.05 -11.06; Ni 5.99 1.72 10.23; Ni 5.99 1.72 -10.23; Si -1.59 2.71 -11.58; Si -1.59 2.71 11.58; Si -2.17 -4.18 11.06; Si -2.17 -4.18 -11.06; Si -3.71 -1.28 -11.41; Si -3.71 -1.28 11.41; Ni -6.22 1.72 10.23; Ni -6.22 1.72 -10.23; Si 0.24 -3.52 -11.58; Si 0.24 -3.52 11.58; Si 0.57 4.95 -11.41; Si 0.57 4.95 11.41; Ni 4.62 -1.98 -11.41; Ni 4.62 -1.98 11.41; Ni 2.78 4.26 -11.41; Ni 2.78 4.26 11.41; Ni -0.44 -5.72 -11.16; Ni -0.44 -5.72 11.16; Si 4.52 2.71 -11.58; Si 4.52 2.71 11.58; Ni 1.64 0.49 -12.71; Si 6.06 -0.26 -11.38; Si 6.06 -0.26 11.38; Si -6.15 -0.26 -11.38; Si -6.15 -0.26 11.38; Ni 0.71 3.02 -12.71; Ni 2.54 -3.21 -12.71; Ni -4.47 0.48 -12.71; Ni -3.57 -3.21 -12.71; Ni 7.75 0.49 -12.71"}, "run_times": ["relaxations with the learned potential PET-MAD, which propose the guest's sites, 3 runs (96 to 240 atoms): 225 to 463 s each on 16 vCPUs (AMD EPYC).", "r²SCAN relaxation, 2 runs (96 atoms): 98 to 148 s each on 8 vCPUs (AMD EPYC).", "r²SCAN single point, with a search for lower electronic states, in the DFT code, 2 runs (96 atoms): 336 to 1,340 s each on 8 vCPUs (AMD EPYC, Intel Xeon).", "PBEsol stresses of the perfect crystal, for its lattice, in the DFT code (8 atoms): 54 s on 16 vCPUs (AMD EPYC).", "PBEsol single point, with a search for lower electronic states, in the DFT code, 2 runs (96 atoms): 165 to 208 s each on 8 vCPUs (AMD EPYC, Intel Xeon).", "RPBE stresses of the perfect crystal, for its lattice, in the DFT code (8 atoms): 49 s on 16 vCPUs (AMD EPYC).", "RPBE single point, with a search for lower electronic states, in the DFT code, 2 runs (96 atoms): 156 to 460 s each on 8 vCPUs (AMD EPYC, Intel Xeon).", "r²SCAN relaxation, 2 runs (240 atoms): 13 to 20 s each on one H200.", "r²SCAN relaxation, 11 runs (240 atoms): 272 to 1,012 s each on 16 vCPUs (AMD EPYC, AMD EPYC 9755, Intel Xeon).", "r²SCAN single point, with a search for lower electronic states, in the DFT code, 7 runs (240 atoms): 58 to 59 s each on one H100.", "PBEsol single point, with a search for lower electronic states, in the DFT code (240 atoms): 789 s on 16 vCPUs (AMD EPYC).", "PBEsol single point, with a search for lower electronic states, in the DFT code, 2 runs (240 atoms): 35 to 40 s each on one H200.", "RPBE single point, with a search for lower electronic states, in the DFT code (240 atoms): 683 s on 16 vCPUs (Intel Xeon).", "RPBE single point, with a search for lower electronic states, in the DFT code, 2 runs (240 atoms): 29 to 43 s each on one H200.", "r²SCAN single point, with a search for lower electronic states, in the DFT code (240 atoms): 107 s on one H200.", "r²SCAN single point, with a search for lower electronic states, in the DFT code, 2 runs (240 atoms): 1,534 to 1,762 s each on 32 vCPUs (AMD EPYC, Intel Xeon).", "PBEsol single point, with a search for lower electronic states, in the DFT code, 2 runs (240 atoms): 42 to 45 s each on one H100.", "RPBE single point, with a search for lower electronic states, in the DFT code, 2 runs (240 atoms): 49 to 54 s each on one H100."]}